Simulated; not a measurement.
{"formula": "Rb3Ag2NiCl9", "space_group": "P-3m1", "property": "relaxed structure and formation energy", "method": {"name": "r²SCAN+U+rVV10 (U = 2.4 eV on Ni)", "program": "dft", "known_error": "On oxides and halides with a U in our tests, it missed measured formation enthalpies by 0.03 eV per atom and volumes by 2% on average. Its competing phases and elements may have used any of our builds. Put on one zero, their energies agreed within 0.13 meV per atom in nine of ten, but about one magnetic run in fifty ended in another state."}, "notes": ["A learned potential took the relaxation's first steps, and DFT finished it. No distortion of lower symmetry was looked for, except any that an order of spins or orbitals brings, so the crystal may be unstable against one.", "The hull is built from a list of measured and predicted phases of these elements, in the same method. Most of those were relaxed by a learned potential and then loosely by DFT, which in a few left the potential's cell as it was.", "The energies of the metals with a U, and of O₂, F₂ and Cl₂, each have a shift that is fitted to measured formation enthalpies.", "The states at the Fermi level are averaged over about 0.1 eV.", "A label such as Rb1 counts that element's sites, in the structure's order.", "The formation energy is relative to bcc Rb, fcc Ag, Ni's fitted energy and Cl₂'s fitted energy.", "Our list of phases has no other structure of this formula, so none was compared.", "r²SCAN+U+rVV10 can choose the wrong magnetic order, or give one to a crystal that really has none."], "caution": "Some of these results are doubtful; see the notes after them.", "structure": {"cell": {"a": 7.04, "c": 8.64}, "sites": [["Rb", "1a", 0, 0, 0], ["Rb", "2d", "1/3", "2/3", 0.3371], ["Ag", "2d", "1/3", "2/3", 0.8283], ["Ni", "1b", 0, 0, 0.5], ["Cl", "3e", 0.5, 0, 0], ["Cl", "6i", 0.1598, 0.8402, 0.66]], "relaxed_in": "r²SCAN+U+rVV10 (U = 2.4 eV on Ni)", "before_relaxation": {"source": "a calculated one from the Alexandria database", "space_group": "P-3m1", "cell": {"a": 7.167, "c": 8.729}, "sites": [["Rb", "1a", 0, 0, 0], ["Rb", "2d", "1/3", "2/3", 0.3243], ["Ag", "2d", "1/3", "2/3", 0.8222], ["Ni", "1b", 0, 0, 0.5], ["Cl", "3e", 0.5, 0, 0], ["Cl", "6i", 0.1543, 0.8457, 0.6532]]}}, "values": {"formation_energy_eV_per_atom": -1.356, "energy_above_hull_meV_per_atom": 32, "band_gap_eV": 0.0, "states_at_fermi_level_per_eV_per_atom": 0.25, "unenhanced_sommerfeld_coefficient_mJ_per_K2_per_mol_of_atoms": 0.59, "density_g_per_cm3": 3.81, "volume_Å3_per_atom": 24.72, "magnetic_order": "antiferromagnetic", "kind_of_order_is_decided_in_this_method": true, "net_moment_μB_per_formula_unit": 0.0, "dimensions_of_bonding": 3, "is_polar": false, "nearest_neighbours_Å": {"Ni–Cl": 2.39, "Ag–Cl": 2.52, "Rb–Cl": 3.5}, "neighbours": {"Rb1": "12 Cl at 3.52 Å [RbCl₁₂ cuboctahedron]", "Rb2": "12 Cl (3 at 3.50, 6 at 3.52 and 3 at 3.55 Å) [RbCl₁₂ cuboctahedron]", "Ag": "6 Cl (3 at 2.52 and 3 at 2.57 Å) [AgCl₆ octahedron]", "Ni": "6 Cl at 2.39 Å [NiCl₆ octahedron]", "Cl1": "2 Ag at 2.52 Å (180° apart) and 4 Rb (2 at 3.52 and 2 at 3.55 Å)", "Cl2": "1 Ni at 2.39 Å, 1 Ag at 2.57 Å (Ni–Cl–Ag 179°) and 4 Rb (1 at 3.50 and 3 at 3.52 Å)"}, "lowest_mixture_of_other_formulas": [{"formula": "RbAgCl3", "space_group": "Pm-3m", "share_of_atoms": 0.667, "formation_energy_eV_per_atom": -1.298, "structure_is_from": "the Materials Project"}, {"formula": "RbNiCl3", "space_group": "P6_3/mmc", "share_of_atoms": 0.333, "formation_energy_eV_per_atom": -1.567, "structure_is_from": "the Materials Project"}], "energy_above_that_mixture_meV_per_atom": 32}, "notes_on_the_results": {"notes": ["Through its 6 Cl, Ag shares corners with 3 Ag (Ag–Cl–Ag 180°) and 3 Ni. Through its 6 Cl, Ni shares corners with 6 Ag. That count leaves out Rb.", "Occupations of the d shells' natural orbitals, out of 1 for each spin, with U = 2.4 eV on Ni: Ni, majority 1.00 × 3, 0.97 × 2 and minority 1.00 × 3, 0.20 × 2.", "The electrons with a U may settle in several states, and this is the lowest that a search found in this cell.", "Its Fermi level lies about 0.5 eV below a gap of about 1.6 eV, with 4 holes between them for every 30 atoms.", "The crystal comes out as a metal with its U, which suits insulators: a U favours moments, and an order of charges or orbitals that would open a gap can be missed."]}, "run_times": {"relaxation_and_ground_state": ["The learned potential PET-OMat, first guess at the structure, which DFT may not use (15 atoms): 10 s on 4 vCPUs (AMD EPYC).", "r²SCAN+U+rVV10 single point, 6 runs: from 14 s (15 atoms, 100 k-points, light settings) to 41 s (30 atoms, 9 k-points, spin-polarised, light settings) on 4 vCPUs (Intel Xeon), summing to 2.3 min.", "r²SCAN+U+rVV10 single point, 16 runs (spin-polarised): from 8 s (15 atoms, 4×4×4 k-mesh, light settings) to 44 s (30 atoms, 72 k-points, light settings) on 16 vCPUs, summing to 5.0 min.", "r²SCAN+U+rVV10 search for the lowest filling of the orbitals, 2 runs (spin-polarised, light settings): 40 s (15 atoms, 9 k-points) and 50 s (30 atoms, 4 k-points) on 4 vCPUs (Intel Xeon).", "r²SCAN+U+rVV10 relaxation (15 atoms, 135 k-points, spin-polarised, 5 steps): 29 s on 16 vCPUs (Intel Xeon).", "r²SCAN+U+rVV10 single point with band energies (30 atoms, 144 k-points, bands at 57 k-points, spin-polarised): 83 s on 16 vCPUs (Intel Xeon).", "Together these used 2.1 vCPU-hours."]}}